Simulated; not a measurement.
{"formula": "CsRbSiO3", "space_group": "C2/m", "property": "spin–orbit splittings at the band edges", "method": {"name": "r²SCAN with spin–orbit coupling", "program": "dft", "known_error": "In our tests on 11 semiconductors with no atom heavier than tellurium, r²SCAN's split-off energies were typically 5% under the measured ones (in Carrier and Wei, arXiv:cond-mat/0403409), while its gaps are usually too narrow, and its spin splittings have had only one test against measurement (Sakano et al., arXiv:1205.3005)."}, "notes": ["The bands, and so the gap, were made self-consistent with spin–orbit coupling, with no atom moved.", "The crystal has an inversion, which with time reversal keeps every level twofold, so no band's spins are split.", "Coordinates of k are in the reciprocal axes of the conventional cell.", "The remaining notes are on the crystal's structure and ground state.", "The gap in r²SCAN is typically 20 to 30% too narrow, by our tests."], "structure": {"cell": {"a": 11.723, "b": 6.134, "c": 8.411, "beta": 128.94}, "sites": [["Cs", "4i", 0.192, 0, 0.7935], ["Rb", "4i", 0.4367, 0, 0.6601], ["Si", "4i", 0.1165, 0, 0.1767], ["O", "4g", 0, 0.1951, 0], ["O", "4i", 0.119, 0, 0.3683], ["O", "4i", 0.2719, 0, 0.2252]], "relaxed_in": "r²SCAN", "starting_structure": "a calculated one from the Open Quantum Materials Database"}, "values": {"r²SCAN_gap_without_the_coupling_eV": 4.64, "r²SCAN_gap_with_the_coupling_eV": 4.64, "valence_top_at": "zone-boundary point k = (1, 0, −0.5)", "conduction_bottom_at": "Γ", "valence_spin_splitting_meV": 0, "valence_spin_splitting_coefficient_α_eV_Å": 0, "conduction_spin_splitting_meV": 0, "conduction_spin_splitting_coefficient_α_eV_Å": 0}, "ground_state": {"method": "r²SCAN", "program": "dft", "energy_above_hull_meV_per_atom": 16, "magnetic_order": "none"}, "notes_on_the_results": {"notes": ["Without the coupling, neither edge is a threefold level that lies clear of the other bands, so no split-off energy is given."]}, "run_times": {"this_property": ["r²SCAN+SOC single point with band energies (12 atoms, 45 k-points, with a search for the band edges over many further k-points): 7 s on 16 vCPUs (AMD EPYC)."]}}